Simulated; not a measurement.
{"formula": "BaAl2(P2O7)2", "space_group": "P-1", "property": "point defect", "of": {"defect": "C on O's site", "site": ["O", "2i", 0.2259, 0.6382, 0.9772]}, "method": {"name": "HSE06 supercell at one k-point, with the atoms held where r²SCAN left them after a search in PBEsol, and corrected for its size", "program": "VASP 6.6.1, with our DFT code for the band gap and the permittivities, and pydefect 0.10.1 for the correction"}, "notes": ["Only the nearest neighbours are listed, so longer bonds may be left out.", "The remaining notes are on the crystal's structure and ground state.", "The gap in r²SCAN is typically 20 to 30% too narrow, by our tests."], "caution": "Some of these results are doubtful; see the notes after them.", "values": {"host_band_gap_eV": 7.47, "stable_charges": [2, 1, 0, -1, -2], "transition_levels": [{"charges": "+2/+1", "above_valence_band_eV": 1.65, "below_conduction_band_eV": 5.83}, {"charges": "+1/0", "above_valence_band_eV": 3.56, "below_conduction_band_eV": 3.91}, {"charges": "0/-1", "above_valence_band_eV": 4.07, "below_conduction_band_eV": 3.41}, {"charges": "-1/-2", "above_valence_band_eV": 5.95, "below_conduction_band_eV": 1.53}]}, "structure": {"cell": {"a": 6.041, "b": 6.088, "c": 7.778, "alpha": 96.59, "beta": 102.3, "gamma": 104.67}, "sites": [["Ba", "1a", 0, 0, 0], ["Al", "2i", 0.3775, 0.6907, 0.2293], ["P", "2i", 0.1808, 0.4648, 0.8073], ["P", "2i", 0.4881, 0.2444, 0.3372], ["O", "2i", 0.0747, 0.6762, 0.2627], ["O", "2i", 0.2259, 0.6382, 0.9772], ["O", "2i", 0.2464, 0.6144, 0.6593], ["O", "2i", 0.3238, 0.3692, 0.2371], ["O", "2i", 0.3328, 0.3001, 0.8288], ["O", "2i", 0.4293, 0.0077, 0.2225], ["O", "2i", 0.4789, 0.2409, 0.5271]], "relaxed_in": "r²SCAN", "starting_structure": "a guess, made by putting other elements into another crystal's structure, and relaxing or resizing it with learned potentials"}, "ground_state": {"method": "r²SCAN", "program": "our DFT code", "energy_above_hull_meV_per_atom": 0, "magnetic_order": "none"}, "notes_on_the_results": {"notes": ["Charges from +2 to −2 were calculated, in a supercell of 84 atoms whose images lie 9.6 Å apart. There, at one mean-value k-point, away from Γ, VASP relaxed 17 defect structures with PBEsol, and then, with r²SCAN, the best at each charge that the defect held. A relaxation stops, often at its first step in the second functional, once it is predicted to gain under 4 meV more in the first or 8 meV in the second, and that gain is counted. One that runs out of steps may have up to 50 meV left. The size correction (after Kumagai and Oba) uses a static permittivity of 5.5 to 7.7 by axis. Of three sites it is on the one that is lowest at a charge of −2, by 0.08 and 0.11 eV in PBEsol. Its other charges were started only there, and on another site its levels may differ. Of the seven sites that O has, only three were calculated.", "VASP then ran HSE06 on five of the defect's structures and on the perfect cell, with the atoms held. Those are the states that were stable in r²SCAN or might become so, and the hybrid hasn't tested any other charge. The valence-band top is the perfect cell's highest level, moved by r²SCAN's step from its k-point to the true top, and the gap of 7.5 eV is HSE06's by our DFT code.", "As the Fermi level rises through the gap, the defect's charge goes from +2 to +1, then 0, then −1, then −2. (+2/+1) lies 1.65 eV above the valence-band top and 5.83 eV below the conduction-band bottom. (+1/0) lies 3.56 eV above the valence-band top and 3.91 eV below the conduction-band bottom. (0/−1) lies 4.07 eV above the valence-band top and 3.41 eV below the conduction-band bottom. (−1/−2) lies 5.95 eV above the valence-band top and 1.53 eV below the conduction-band bottom.", "Counting from the valence-band top, the study from r²SCAN's energies, in the same gap, has (+2/+1) at 1.64 eV; (+1/0) at 3.64 eV; (0/−1) at 3.86 eV; (−1/−2) at 6.03 eV.", "At a charge of −2, it has 1 P at 1.57 Å and 1 Al at 1.90 Å, where O had 1 P at 1.52 Å and 1 Al at 1.93 Å. At a charge of −1, with one unpaired electron and 75% of the atoms' spin on one C, it has 1 P at 1.64 Å and 1 Al at 1.96 Å, where O had 1 P at 1.52 Å and 1 Al at 1.93 Å. At a charge of 0, it has 1 O at 1.61 Å, 1 P at 1.69 Å and 1 Al at 2.03 Å, where O had 1 P at 1.52 Å and 1 Al at 1.93 Å, and lies 0.6 Å off the site, and one O atom has moved 0.7 Å towards the defect's site. At a charge of +1, with one unpaired electron and 67% of the atoms' spin on one C, it has 1 O at 1.46 Å, 1 P at 1.78 Å and 1 Al at 2.09 Å, where O had 1 P at 1.52 Å and 1 Al at 1.93 Å, and lies 0.7 Å off the site, and one O atom has moved 0.8 Å towards the defect's site. At a charge of +2, it has 1 O at 1.33 Å and 1 Al at 2.12 Å, where O had 1 P at 1.52 Å and 1 Al at 1.93 Å (of which 1 P is now 1.87 Å away), and lies 0.8 Å off the site, and one O atom has moved 0.9 Å towards the defect's site.", "At a charge of +2, HSE06 leaves a force of 1.3 eV/Å, net of any in the perfect cell, on an atom, so that state might gain up to some tenths of an eV by relaxing.", "HSE06 often makes so wide a gap too narrow, by a few tenths of an eV or, in the widest, by over 2 eV, so levels may lie further from one edge or both than is given, and one just inside the true gap may be missed."], "on_the_method": {"known_error": "Only two deep acceptors' levels were checked, which were 0.06 and 0.13 eV deeper than measured."}}, "run_times": {"this_property": ["Our DFT code, r²SCAN single point (21 atoms, 45 k-points): 14 s on 4 vCPUs (AMD EPYC).", "Our DFT code, HSE06 single point with band energies (21 atoms, 18 k-points, bands at 2 k-points): 75 s on 16 vCPUs (AMD EPYC).", "Our DFT code, r²SCAN single point with band energies (21 atoms, 80 k-points, bands at 4 k-points): 8 s on 16 vCPUs (AMD EPYC).", "Our DFT code, r²SCAN DFPT Γ-point phonons, permittivity and Born charges with their ground state (21 atoms, 45 k-points, further k-points of its own for the field's response): 46 s on 16 vCPUs (AMD EPYC).", "pydefect, finite-size charge corrections, 22 runs: 2 to 3 s each on 4 vCPUs (AMD EPYC), summing to 55 s.", "Its runs, timed or not, include those on the perfect crystal, and the semilocal search for the defect's structures."]}}